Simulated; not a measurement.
{"formula": "LiBiW2O8", "space_group": "P2/c", "property": "refractive index and optical absorption", "method": {"name": "r²SCAN by independent particles, moved to HSE06's gap, without excitons, local fields, phonons or spin–orbit coupling", "program": "dft", "known_error": "In our tests on 54 crystals with direct gaps over 1.2 eV, it missed the refractive index measured below the gap by 3% on average, while Abbe numbers were about a quarter too high, and absorption near the edge was often only half the measured."}, "notes": ["If p, d or f levels of Bi and W form a band edge, spin–orbit coupling mixes them, which can brighten a weak or forbidden transition, though not one that parity forbids, and can shrink the spread between polarisations.", "The onsets share the error of HSE06's gap. In our tests on 25 oxides of early transition metals to which it gave 2 to 4 eV, HSE06 missed the measured gap, mostly an edge of absorption, by 0.4 eV on average, and was usually too wide.", "Coordinates of k are in the reciprocal axes of the conventional cell.", "The remaining notes are on the crystal's structure and ground state.", "With spin–orbit coupling a gap in r²SCAN is usually too narrow, so it needn't be nearer the real one than the gap without."], "caution": "Some of these results are doubtful; see the notes after them.", "values": {"refractive_index_at_long_wavelengths": 2.25, "electronic_permittivity": 5.06, "refractive_index_at_589_nm": 2.34, "refractive_index_at_589_nm_by_polarisation": {"at 7° from a": 2.28, "along b": 2.29, "nearly perpendicular to the ab plane": 2.44}, "birefringence_at_long_wavelengths": 0.132, "birefringence_at_589_nm": 0.161, "abbe_number": 19, "onset_of_direct_absorption_at_1_per_μm_eV": 3.52, "onset_above_band_gap_eV": 0.17, "onset_of_direct_absorption_at_10_per_μm_eV": 4.2, "direct_absorption_at_589_nm_per_μm": 0, "efficiency_of_an_ideal_solar_cell_0.5_μm_thick_by_direct_absorption_percent": 1.2}, "structure": {"cell": {"a": 4.976, "b": 6.103, "c": 11.054, "beta": 114.48}, "sites": [["Li", "2e", 0, 0.2657, 0.25], ["Bi", "2f", 0.5, 0.8264, 0.25], ["W", "4g", 0.2681, 0.3274, 0.0189], ["O", "4g", 0.1518, 0.3975, 0.5955], ["O", "4g", 0.2225, 0.1487, 0.1364], ["O", "4g", 0.2754, 0.1403, 0.8956], ["O", "4g", 0.3455, 0.4115, 0.3909]], "relaxed_in": "r²SCAN", "starting_structure": "a calculated one from the Materials Project"}, "ground_state": {"method": "r²SCAN", "program": "dft", "energy_above_hull_meV_per_atom": 0, "magnetic_order": "none"}, "notes_on_the_results": {"notes": ["Every transition is moved up by 0.75 eV, which makes the least direct gap 3.43 eV, as in HSE06. The band gap in HSE06 is 3.34 eV, and without phonons nothing is absorbed between the two.", "The transition across r²SCAN's least direct gap, at the zone-boundary point k = (0, 0.5, 0), is weak: its Kane energy 2|p|²/m is 0.43 eV, as a mean over polarisations. The first transition at that point whose mean Kane energy is 1 eV or more lies 0.09 eV higher.", "Some polarisation reaches 1 per μm at 3.46 eV, and at 3.93 eV all of them do, a spread of 0.47 eV. The first polarisation lies along b and the last at 5° from a, 90° apart.", "Up to 10 eV, the mean ε₂, smoothed by 0.1 eV, has peaks of 7.8 at 5.7 eV and 7.0 at 6.6 eV.", "Spin–orbit coupling, which is left out, narrows the least direct gap by 0.37 eV, and may move the onsets by as much. A solar cell's efficiency could be far from this one.", "The remaining notes are on the crystal's structure and ground state.", "Without spin–orbit coupling, a wide gap in r²SCAN of an oxide of Bi is typically within about 10% of the measured edge of absorption."]}, "run_times": {"this_property": ["HSE06 single point with band energies (24 atoms, 36 k-points, bands at 7 k-points): 41 s on 16 vCPUs (Intel Xeon 6975P-C).", "r²SCAN single point with independent-particle optics (24 atoms, 48 k-points, 24-point k-mesh for the optics, 182 bands, k·p interpolation between the k-points): 98 s on 4 vCPUs (Intel Xeon).", "r²SCAN single point with independent-particle optics (24 atoms, 48 k-points, 1 k-point for the optics, 57 empty bands): 42 s on 4 vCPUs (Intel Xeon).", "Together these used 20 vCPU-minutes."]}}